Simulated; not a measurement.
{"formula": "Ba2LaMoO6", "space_group": "P2_1/c", "property": "relaxed structure and formation energy", "method": {"name": "r²SCAN+U (U = 2.7 eV on Mo)", "program": "dft", "known_error": "On oxides and halides with a U in our tests, it missed measured formation enthalpies by 0.03 eV per atom and volumes by 1% on average. Its competing phases and elements may have used any of our builds. Put on one zero, their energies agreed within 0.13 meV per atom in nine of ten, but about one magnetic run in fifty ended in another state."}, "notes": ["The hull is built from a list of measured and predicted phases of these elements, in the same method. Most of those were relaxed by a learned potential and then loosely by DFT, which in a few left the potential's cell as it was.", "The energies of the metals with a U, and of O₂, F₂ and Cl₂, each have a shift that is fitted to measured formation enthalpies.", "A label such as O1 counts that element's sites, in the structure's order.", "Through its 9 O, Ba shares faces with 1 La and 1 Mo, edges with 6 Ba, 3 La and 3 Mo, and corners with 6 Ba. Through its 6 O, La shares faces with 2 Ba, edges with 6 Ba, and corners with 6 Mo. Through its 6 O, Mo shares faces with 2 Ba, edges with 6 Ba, and corners with 6 La.", "The formation energy is relative to bcc Ba, double hcp La, Mo's fitted energy and O₂'s fitted energy.", "The gap in r²SCAN+U may be too narrow, but a U on Mo or W can also open a gap in a crystal that is really a metal.", "r²SCAN+U can choose the wrong magnetic order, or give one to a crystal that really has none.", "A U can give moments to a compound with one d electron that really has none, as it does the metal SrVO₃, and VO₂, whose ions really pair."], "caution": "Some of these results are doubtful; see the notes after them.", "structure": {"cell": {"a": 6.107, "b": 6.054, "c": 10.586, "beta": 125.17}, "sites": [["Ba", "4e", 0.2518, 0.0155, 0.7494], ["La", "2a", 0, 0, 0], ["Mo", "2d", 0.5, 0, 0.5], ["O", "4e", 0.2113, 0.0076, 0.2703], ["O", "4e", 0.2775, 0.7065, 0.032], ["O", "4e", 0.3361, 0.246, 0.5307]], "relaxed_in": "r²SCAN+U (U = 2.7 eV on Mo)", "before_relaxation": {"source": "a calculated one from the Alexandria database", "space_group": "P2_1/c", "cell": {"a": 6.17, "b": 6.122, "c": 10.683, "beta": 125.13}, "sites": [["Ba", "4e", 0.2525, 0.015, 0.7496], ["La", "2a", 0, 0, 0], ["Mo", "2d", 0.5, 0, 0.5], ["O", "4e", 0.2099, 0.0082, 0.2688], ["O", "4e", 0.2777, 0.7106, 0.0316], ["O", "4e", 0.332, 0.2458, 0.5311]]}}, "values": {"formation_energy_eV_per_atom": -2.99, "energy_above_hull_meV_per_atom": 19, "band_gap_eV": 0.94, "gap_is_direct": false, "least_direct_gap_eV": 1.02, "density_g_per_cm3": 6.29, "volume_Å3_per_atom": 16.0, "magnetic_order": "ferromagnetic", "kind_of_order_is_decided_in_this_method": true, "net_moment_μB_per_formula_unit": 1.0, "dimensions_of_bonding": 3, "is_polar": false, "nearest_neighbours_Å": {"Mo–O": 1.92, "La–O": 2.34, "Ba–O": 2.72}, "neighbours": {"Ba": "9 O at 2.72 to 3.19 Å [3 more O at 3.41 to 3.45 Å]", "La": "6 O (2 at 2.34, 2 at 2.37 and 2 at 2.43 Å) [LaO₆ octahedron]", "Mo": "6 O (2 at 1.92, 2 at 2.01 and 2 at 2.02 Å) [MoO₆ octahedron]", "O1": "1 Mo at 2.02 Å, 1 La at 2.37 Å and 3 Ba (1 at 2.72, 1 at 2.92 and 1 at 3.19 Å)", "O2": "1 Mo at 2.01 Å, 1 La at 2.34 Å and 3 Ba (1 at 2.75, 1 at 2.96 and 1 at 3.09 Å)", "O3": "1 Mo at 1.92 Å, 1 La at 2.43 Å and 3 Ba (1 at 2.77, 1 at 2.99 and 1 at 3.07 Å)"}, "shortest_distances_of_other_pairs_Å": {"Ba–La": 3.64, "Ba–Mo": 3.65}, "lowest_mixture_of_other_formulas": [{"formula": "Ba2MoO5", "space_group": "Pna2_1", "share_of_atoms": 0.4, "formation_energy_eV_per_atom": -2.771, "structure_is_by_analogy": true}, {"formula": "Ba2MoO4", "space_group": "Immm", "share_of_atoms": 0.35, "formation_energy_eV_per_atom": -2.735, "structure_is_from": "Alexandria"}, {"formula": "La2O3", "space_group": "P-3m1", "share_of_atoms": 0.25, "formation_energy_eV_per_atom": -3.771, "structure_is_from": "the Materials Project"}], "energy_above_that_mixture_meV_per_atom": 19}, "notes_on_the_results": {"notes": ["DFT reaches this structure both by itself and after a learned potential has taken the relaxation's first steps. No distortion of lower symmetry was looked for, except any that an order of spins or orbitals brings, so the crystal may be unstable against one.", "Another structure of this formula, one from Alexandria in space group C2/m, lies 2 meV per atom below the crystal, which counts as a tie, and has nearly the same volume.", "Occupations of the d shells' natural orbitals, out of 1 for each spin, with U = 2.7 eV on Mo: Mo, majority 0.96, 0.41, 0.39, 0.34, 0.32 and minority 0.39, 0.38, 0.28 × 2, 0.22.", "The electrons with a U may settle in several states, and this is the lowest that a search found in this cell.", "The band gap is indirect, from the zone-boundary point k = (0, 0.5, 0.5) to Γ. Both edges of the gap belong to the majority spin. The least direct gap within one spin lies at a point near k = (0.01, 0, 0.33). Here k is in the reciprocal axes of the conventional cell."]}, "run_times": {"relaxation_and_ground_state": ["The learned potential PET-MAD, first guess at the structure, which DFT may not use (20 atoms): 10 s on 4 vCPUs (Intel Xeon).", "r²SCAN+U single point, 7 runs (20 atoms): from 20 s (18 k-points, spin-polarised, light settings) to 52 s (36 k-points, spin-polarised) on 4 vCPUs (AMD EPYC), summing to 4.0 min.", "r²SCAN+U single point, 16 runs (spin-polarised): from 15 s (20 atoms, 64 k-points, light settings) to 58 s (40 atoms, 60 k-points) on 16 vCPUs (AMD EPYC), summing to 7.3 min.", "r²SCAN+U search for the lowest filling of the orbitals, 3 runs (20 atoms, 8 k-points, spin-polarised, light settings): 30 s to 5.7 min each on 4 vCPUs (AMD EPYC), summing to 11 min.", "r²SCAN+U relaxation, 2 runs (20 atoms, spin-polarised): 22 s (36 k-points, 6 steps) and 58 s (75 k-points, 11 steps) on 16 vCPUs (AMD EPYC).", "r²SCAN+U single point with band energies, 2 runs (20 atoms, 120 k-points, spin-polarised): 31 s (bands at 45 k-points) and 42 s (bands at 142 k-points) on 16 vCPUs (AMD EPYC).", "Together these used 3.7 vCPU-hours."]}}